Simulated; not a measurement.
{"formula": "ZnInCl3", "space_group": "P1", "property": "band gap", "method": {"name": "HSE06, without phonons or spin–orbit coupling, but for the values that name the coupling", "program": "dft", "known_error": "In our tests on 31 oxides and halides of Zn, Cd, Ga, In, Ge, Sn or Sb, HSE06's gap was nearly always narrower than the measured one, by 0.55 eV on average."}, "notes": ["HSE06's band edges were sought on its k-mesh, at points where the ground state's bands lie at or near their edges, and where its own levels pointed to a narrower gap. So a place that symmetry doesn't fix is usually taken from those bands, and is only rough.", "Coordinates of k are in the reciprocal axes of the conventional cell."], "caution": "The crystal's structure or ground state is in some doubt; see the notes after the results.", "structure": {"cell": {"a": 6.306, "b": 5.942, "c": 7.115, "alpha": 82.07, "beta": 90.02, "gamma": 87.5}, "sites": [["Zn", "1a", 0, 0, 0], ["Zn", "1a", 0.4996, 0.0463, 0.6944], ["In", "1a", 0.0511, 0.6495, 0.5584], ["In", "1a", 0.5576, 0.5227, 0.1553], ["Cl", "1a", 0.0331, 0.6228, -0.0067], ["Cl", "1a", 0.3067, 0.2214, 0.4524], ["Cl", "1a", 0.3424, 0.1215, 0.9746], ["Cl", "1a", 0.5215, 0.6707, 0.6867], ["Cl", "1a", 0.8391, 0.1666, 0.7198], ["Cl", "1a", 0.8139, 0.087, 0.2444]], "relaxed_in": "r²SCAN+rVV10", "starting_structure": "a calculated one from the Open Quantum Materials Database"}, "values": {"band_gap_eV": 3.94, "gap_type": "indirect", "valence_top_at": "zone-boundary point k = (0.5, 0, −0.5)", "conduction_bottom_at": "near k = (−0.36, 0.01, 0.49)", "least_direct_gap_eV": 3.98, "least_direct_gap_at": "near k = (−0.38, 0.02, 0.49)", "band_gap_with_spin_orbit_eV": 3.89}, "ground_state": {"method": "r²SCAN+rVV10", "program": "dft", "energy_above_hull_meV_per_atom": 11, "band_gap_eV": 3.39, "magnetic_order": "none"}, "notes_on_the_results": {"notes": ["At their nearest, the two edges' k-points lie 0.14 Å⁻¹ apart.", "The gap with spin–orbit coupling is HSE06's, less the 0.05 eV that the coupling takes from the gap in r²SCAN on this structure.", "The remaining notes are on the crystal's structure and ground state.", "The crystal's relaxation moved far from the starting structure."]}, "run_times": {"this_property": ["HSE06 single point with band energies (10 atoms, 24 k-points, bands at 7 k-points): 11 s on 16 vCPUs (AMD EPYC).", "r²SCAN single point (10 atoms, 40 k-points): 15 s on 4 vCPUs (Intel Xeon).", "r²SCAN single point (10 atoms, 160 k-points): 7 s on 16 vCPUs (AMD EPYC).", "r²SCAN single point with band energies (10 atoms, 40 k-points, bands at 155 k-points): 26 s on 16 vCPUs (Intel Xeon).", "r²SCAN single point with band energies, 3 runs (10 atoms, 40 k-points): from 19 s (bands at 15 k-points) to 37 s (bands at 59 k-points) on 4 vCPUs (Intel Xeon), summing to 75 s.", "r²SCAN+SOC single point with band energies (10 atoms, 40 k-points, with a search for the band edges over many further k-points): 54 s on 16 vCPUs (Intel Xeon).", "Together these used 32 vCPU-minutes.", "Of these, the runs added for a study of the band edges with spin–orbit coupling (methods run: r²SCAN, r²SCAN+SOC) used 29 vCPU-minutes.", "A calculation may also rest on runs that weren't added for it."]}}